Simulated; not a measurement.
{"formula": "Rb2TiBr6", "space_group": "Fm-3m", "property": "electric field gradients and quadrupole couplings", "method": {"name": "r²SCAN+rVV10", "program": "dft", "known_error": "In our tests on 74 crystals, 83 quadrupole couplings of various elements lay typically 10% from the measured ones, and within 25% four times in five, though small ones can be far off."}, "notes": ["The gradients are for atoms at rest. Vzz is the tensor's principal value of largest size. A coupling is the size of eQVzz/h, for the isotope's tabulated quadrupole moment Q (Stone, IAEA, INDC(NDS)-0833, 2021).", "The remaining notes are on the crystal's structure and ground state.", "The gap of a halide in r²SCAN+rVV10 is typically 25 to 35% too narrow, by our tests."], "values": {"sites": {"Rb": {"Vzz_1e21_V_per_m2": 0.0}, "Ti": {"Vzz_1e21_V_per_m2": 0.0}, "Br": {"Vzz_1e21_V_per_m2": 17.5, "asymmetry": 0.0, "Vzz_axis": "along ⟨100⟩ (towards a neighbouring Ti)", "isotope": "79Br", "quadrupole_coupling_size_MHz": 131, "highest_NQR_line_MHz": 65.3}}}, "structure": {"cell": {"a": 10.394}, "sites": [["Rb", "8c", 0.25, 0.25, 0.25], ["Ti", "4a", 0, 0, 0], ["Br", "24e", 0.2416, 0, 0]], "relaxed_in": "r²SCAN+rVV10", "starting_structure": "a calculated one from the Materials Cloud three-dimensional crystals database, as copied in the data set Massive Atomic Diversity"}, "ground_state": {"method": "r²SCAN+rVV10", "program": "dft", "energy_above_hull_meV_per_atom": 0, "magnetic_order": "none"}, "notes_on_the_results": {"notes": ["Among the atoms of Br, Vzz lies along 3 different directions.", "By Löwdin's projections, Br's p orbital along the axis of Vzz holds 1.70 electrons, and the two across it 1.88 each on average. These counts move charge from anions to cations, so they compare only between sites with like neighbours, and to about 0.03 electron. In our tests an imbalance of under 0.2 electron followed the gradient poorly."]}, "run_times": {"this_property": ["r²SCAN+rVV10 single point with electric field gradients (9 atoms, 5×5×5 k-mesh): 7 s on 4 vCPUs (AMD EPYC).", "r²SCAN+rVV10 single point (9 atoms, 5×5×5 k-mesh): 10 s on 4 vCPUs (AMD EPYC).", "Together these used 68 vCPU-seconds."]}}